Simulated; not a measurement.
{"formula": "ErS2", "space_group": "P2_1/c", "property": "refractive index and optical absorption", "method": {"name": "r²SCAN by independent particles, moved to HSE06's gap, without excitons, local fields, phonons or spin–orbit coupling", "program": "our DFT code"}, "notes": ["Local fields, which are strong in a molecule or a molecular ion, would lower the index most along its bonds, and can halve the birefringence. The 4f electrons of Er are held in the core, so every transition from or to them is missing, and the real crystal can absorb light below these onsets.", "The onsets share the error of HSE06's gap. In our tests on six semiconductors with 4f electrons in the core, HSE06's gap was narrower than the measured one, mostly an edge of absorption, by 0.35 eV on average and by up to 0.6.", "The remaining notes are on the crystal's structure and ground state.", "A real form can lie above another if it is made at high pressure or temperature. DFT can also misrank two forms, as r²SCAN puts rutile above anatase, and hcp Co above bcc.", "Er is calculated as trivalent, with its 4f electrons held in the core, so their moment and levels are left out. Its PAW file is pslibrary's, regenerated with an added f projector that was set by agreement with VASP."], "caution": "Some of these results are doubtful; see the notes after them.", "values": {"refractive_index_at_long_wavelengths": 2.91, "electronic_permittivity": 8.46, "refractive_index_at_589_nm": 3.24, "refractive_index_at_589_nm_by_polarisation": {"along a": 2.8, "along b": 3.24, "along c": 3.64}, "birefringence_at_long_wavelengths": 0.52, "birefringence_at_589_nm": 0.849, "abbe_number": null, "onset_of_direct_absorption_at_1_per_μm_eV": 2.71, "onset_above_band_gap_eV": 1.62, "onset_of_direct_absorption_at_10_per_μm_eV": 2.76, "direct_absorption_at_589_nm_per_μm": 0.022, "efficiency_of_an_ideal_solar_cell_0.5_μm_thick_by_direct_absorption_percent": 3.6}, "structure": {"cell": {"a": 7.81, "b": 3.86, "c": 7.78, "beta": 90.14}, "sites": [["Er", "4e", 0.2251, 0.2115, 0.3707], ["S", "4e", 0.1308, 0.7379, 0.1257], ["S", "4e", 0.4964, 0.6629, 0.3883]], "relaxed_in": "r²SCAN", "starting_structure": "a calculated one from the Materials Project"}, "ground_state": {"method": "r²SCAN", "program": "our DFT code", "energy_above_hull_meV_per_atom": 29, "magnetic_order_without_4f_moments": "none"}, "notes_on_the_results": {"notes": ["Every transition is moved up by 0.49 eV, which makes the least direct gap 2.02 eV, as in HSE06. The band gap in HSE06 is 1.09 eV, and without phonons nothing is absorbed between the two.", "The transition across r²SCAN's least direct gap, at Γ, is forbidden or nearly so: its Kane energy 2|p|²/m is under 0.01 eV. The first transition at that point whose mean Kane energy is 1 eV or more lies 1.49 eV higher.", "Direct absorption that is under 1 per μm, but can still matter in a thick piece, begins at the least direct gap of 2.02 eV.", "The polarisations' onsets lie close together: their spread, from where one reaches 1 per μm to where all do, is 0.05 eV.", "Up to 9 eV, the mean ε₂, smoothed, has peaks of 8.1 at 3.2 eV and 12 at 6.3 eV.", "Light of 589 nm lies above the direct gap, so the index there is the real part of a complex one, which we haven't tested and which can change fast with the wavelength. The mean index rises by 0.4632 from 656 to 486 nm, for an Abbe number of 4.9, which doesn't count, since the crystal absorbs at or near those wavelengths.", "Sunlight (AM1.5G) offers 44.4 mA/cm² above the band gap of 1.09 eV, of which a film 500 nm thick on a mirror, with no reflection at its front, absorbs 5.2 by direct transitions. With only the radiative loss of a perfect absorber with that gap, a film's efficiency would be 3.6%. With so indirect a gap a real film also absorbs with a phonon's help, as silicon does, and could be far more efficient.", "The remaining notes are on the crystal's structure and ground state.", "Another structure of this formula, one from OQMD in space group C2/m, lies 21 meV per atom below the crystal.", "At its size, the gap in r²SCAN is typically 20 to 40% too narrow, by our tests, and can be under half the real one."], "on_the_method": {"known_error": "We have no test with 4f electrons held in the core, and in our tests on 54 other crystals with direct gaps over 1.2 eV, it missed the refractive index measured below the gap by 3% on average."}}, "run_times": {"this_property": ["Our DFT code, HSE06 single point with band energies (12 atoms, 72 k-points, bands at 2 k-points): 2.1 min on 16 vCPUs (AMD EPYC).", "Our DFT code, r²SCAN single point with independent-particle optics, 2 runs (12 atoms, 150 k-points): 26 s (1 k-point for the optics, 40 empty bands) and 13 min (66 empty bands) on 4 vCPUs (AMD EPYC).", "Together these used 86 vCPU-minutes."]}}